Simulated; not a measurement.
{"formula": "NiMnO3", "space_group": "R-3", "property": "Raman spectrum", "method": {"name": "harmonic modes at Γ, from force constants by displacements in r²SCAN+U, and Raman tensors by perturbation theory in PBEsol, with Placzek's formula for a powder's areas at 532 nm and 300 K, off resonance", "program": "The DFT code, with our own scripts for the modes, their symmetries and their areas", "known_error": "In our tests on 11 magnets with a gap, ten of them with a U, half of 62 measured Raman lines were met within 1.2%, and nine in ten within 3.8%."}, "notes": ["Strongest means of largest area. Widths aren't calculated, and a narrow line may stand taller.", "At third order the DFT code takes a magnet only in a GGA without a U, whose gap is usually far too narrow, and the response may then be several times too large. So the lines' areas, the permittivity and any longitudinal frequency are unsettled, and nothing that rests on them counts as a value.", "Only a few kinds of bond are examined in naming a mode's motion, so it may also stretch others.", "Scattering by magnons is left out.", "The remaining notes are on the crystal's structure and ground state.", "In our tests on oxides, the gap in r²SCAN with a U missed measured ones by 0.5 eV on average, and was about as often too wide as too narrow.", "r²SCAN+U can choose the wrong magnetic order, or give one to a crystal that really has none."], "caution": "Some of these results are doubtful; see the notes after them.", "values": {"lines_allowed_by_symmetry": 10, "strongest_line_cm-1": null, "strongest_line_percent_of_area": null, "strongest_line_efficiency_1e-9_per_cm_per_sr": null, "total_efficiency_1e-9_per_cm_per_sr": null, "lines": [{"frequency_cm-1": 196, "symmetry": "Ag", "area_percent_of_strongest": null, "kinetic_energy_and_motion": "Ni 87%"}, {"frequency_cm-1": 246, "symmetry": "Eg", "area_percent_of_strongest": null, "kinetic_energy_and_motion": "Ni 93%"}, {"frequency_cm-1": 292, "symmetry": "Ag", "area_percent_of_strongest": null, "kinetic_energy_and_motion": "Mn 85%"}, {"frequency_cm-1": 336, "symmetry": "Eg", "area_percent_of_strongest": null, "kinetic_energy_and_motion": "O 91%"}, {"frequency_cm-1": 414, "symmetry": "Eg", "area_percent_of_strongest": null, "kinetic_energy_and_motion": "Mn 85%"}, {"frequency_cm-1": 448, "symmetry": "Ag", "area_percent_of_strongest": null, "kinetic_energy_and_motion": "O 98%"}, {"frequency_cm-1": 515, "symmetry": "Eg", "area_percent_of_strongest": null, "kinetic_energy_and_motion": "O 98%; stretches Mn–O"}, {"frequency_cm-1": 550, "symmetry": "Ag", "area_percent_of_strongest": null, "kinetic_energy_and_motion": "O 96%; stretches Mn–O"}, {"frequency_cm-1": 633, "symmetry": "Eg", "area_percent_of_strongest": null, "kinetic_energy_and_motion": "O 94%; stretches Mn–O and Ni–O"}, {"frequency_cm-1": 677, "symmetry": "Ag", "area_percent_of_strongest": null, "kinetic_energy_and_motion": "O 100%; stretches Ni–O and Mn–O"}], "optical_modes_by_where_symmetry_allows_them": {"Raman": "5Ag + 5Eg", "infrared": "4Au + 4Eu"}, "mean_electronic_permittivity_in_PBEsol": null}, "structure": {"cell": {"a": 4.908, "c": 13.618}, "sites": [["Ni", "6c", 0, 0, 0.1441], ["Mn", "6c", 0, 0, 0.3433], ["O", "18f", 0.0192, 0.3148, 0.2554]], "relaxed_in": "r²SCAN+U (U = 2.4 eV on Ni and 1.7 eV on Mn)", "starting_structure": "a calculated one from the Materials Project"}, "ground_state": {"method": "r²SCAN+U", "program": "dft", "energy_above_hull_meV_per_atom": 0, "magnetic_order": "ferrimagnetic"}, "notes_on_the_results": {"notes": ["By the unsettled areas, the line of largest area, at 677 cm⁻¹ and of symmetry Ag, has an efficiency of 25375 × 10⁻⁹ per cm and steradian, and 63% of the area of all the lines. Together, they have 40372 × 10⁻⁹ per cm and steradian.", "In the vibration at 677 cm⁻¹, with the largest move of an atom taken as 0.1 Å, the first-order changes of length include +0.06 to +0.07 Å for Mn–O (1.88 to 1.92 Å long, and changing most at 1.88) and −0.09 to −0.05 Å for Ni–O (1.99 to 2.13 Å long, and changing most at 1.99).", "With a least direct gap of only 0.74 eV in PBEsol, the Raman strengths are rough, and in our test a gap of 1.2 eV gave ZnO the wrong strongest line. They grow fast as a gap narrows, so any error in the gap shows in them, and a laser of 2.33 eV that is near the real gap, or above it, gives other strengths, by resonance.", "A separate calculation of its harmonic spectrum, by frozen waves, found no imaginary mode at its own wavevectors."]}, "run_times": {"this_property": ["r²SCAN+U finite-difference Γ-point phonons with their ground state (10 atoms, 196 k-points, spin-polarised): 88 s on 16 vCPUs (AMD EPYC).", "PBEsol single point, 3 runs (10 atoms, spin-polarised): from 6 s (100 k-points) to 13 s (432 k-points) on 4 vCPUs (AMD EPYC), summing to 25 s.", "PBEsol DFPT Raman tensors and χ⁽²⁾ with their ground state (10 atoms, 5×5×5 k-mesh, 8×8×8 k-mesh for the field's response in a reduced basis, spin-polarised): 15 min on 16 vCPUs (AMD EPYC).", "PBEsol single point with band energies (10 atoms, 432 k-points, bands at 248 k-points, spin-polarised): 11 s on 16 vCPUs (AMD EPYC).", "PBEsol single point with band energies (10 atoms, 432 k-points, bands at 42 k-points, spin-polarised): 13 s on 4 vCPUs (AMD EPYC).", "Together these used 4.6 vCPU-hours."]}}